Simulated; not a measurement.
{"formula": "PbOs(PO4)2", "space_group": "C2/m", "property": "refractive index and optical absorption", "method": {"name": "r²SCAN by independent particles, moved to HSE06's gap, without excitons, local fields, phonons or spin–orbit coupling", "program": "our DFT code", "known_error": "We have no test on magnets, and in our tests on 54 other crystals with direct gaps over 1.2 eV, it missed the refractive index measured below the gap by 3% on average."}, "notes": ["Spin–orbit coupling, which is left out, may change the gap and this spectrum.", "The onsets share the error of HSE06's gap. In our one test on a magnet of a 4d or 5d metal HSE06's gap was about 2 eV wider than the measured one, and in 44 magnetic insulators of 3d metals it missed by 0.7 eV on average.", "The remaining notes are on the crystal's structure and ground state.", "The magnetic orders were compared without spin–orbit coupling, which is strong on Os, and can change which is lowest.", "r²SCAN can choose the wrong magnetic order, or give one to a crystal that really has none."], "caution": "The crystal's structure or ground state is in some doubt; see the notes after the results.", "structure": {"cell": {"a": 8.039, "b": 5.218, "c": 7.553, "beta": 93.85}, "sites": [["Pb", "2a", 0, 0, 0], ["Os", "2c", 0, 0, 0.5], ["P", "4i", 0.3677, 0, 0.7128], ["O", "4i", 0.2408, 0, 0.5511], ["O", "4i", 0.3022, 0, 0.895], ["O", "8j", 0.0217, 0.2561, 0.303]], "relaxed_in": "r²SCAN", "starting_structure": "a calculated one from the Alexandria database"}, "values": {"refractive_index_at_long_wavelengths": 1.96, "electronic_permittivity": 3.83, "refractive_index_at_589_nm": 2.19, "refractive_index_at_589_nm_by_polarisation": {"at 37° from a": 2.05, "at 37° from b": 2.13, "nearly perpendicular to the ab plane": 2.4}, "birefringence_at_long_wavelengths": 0.065, "birefringence_at_589_nm": 0.349, "abbe_number": null, "onset_of_direct_absorption_at_1_per_μm_eV": 2.13, "onset_above_band_gap_eV": 0.2, "onset_of_direct_absorption_at_10_per_μm_eV": 3.2, "direct_absorption_at_589_nm_per_μm": 0.29, "efficiency_of_an_ideal_solar_cell_0.5_μm_thick_by_direct_absorption_percent": 13.8}, "ground_state": {"method": "r²SCAN", "program": "our DFT code", "energy_above_hull_meV_per_atom": 17, "magnetic_order": "antiferromagnetic"}, "repeats": [{"of": "an absorption spectrum", "report": ["Where the record gives no value, any figure that this repeat has for it isn't a value either.", "Optical spectrum by independent particles, in VASP with r²SCAN, on the structure that r²SCAN relaxed in our DFT code, without excitons, local fields, phonons or spin–orbit coupling. It takes from our DFT code what the highest bands add to ε₁. VASP's own direct gap at our DFT code's k-point is 0.79 eV, against 0.72 in our DFT code. VASP's spectrum is moved to the first run's gaps in HSE06, which weren't repeated here.", "It gives: Kane energy of the transition across the least direct gap, 0.00 eV; photon energy at which absorption reaches 1 per μm, 2.13 eV; height of the onset of absorption above the band gap, 0.21 eV; refractive index at 589 nm, 2.17; electronic permittivity by independent particles, 3.85; long-wave birefringence by independent particles, 0.062.", "What follows moves so much on a coarser k-mesh that VASP's result doesn't count as converged, and so it is set aside: absorption coefficient at 589 nm, 0.24 per μm (0.14 per μm on the coarser); birefringence at 589 nm, 0.295 (0.276 on the coarser); limiting solar efficiency of a film 500 nm thick, 13.8% (13.1% on the coarser).", "A run of VASP's spectrum on a denser k-mesh didn't finish."]}], "notes_on_the_results": {"notes": ["Every transition is moved up by 1.34 eV, which makes the least direct gap 2.06 eV, as in HSE06. The band gap in HSE06 is 1.93 eV, and without phonons nothing is absorbed between the two.", "The transition across r²SCAN's least direct gap is forbidden or nearly so: its Kane energy 2|p|²/m is under 0.01 eV. No transition at that point up to 3.0 eV higher has a mean Kane energy of 1 eV.", "Some polarisation reaches 1 per μm at 2.12 eV, and at 2.21 eV all of them do, a spread of 0.09 eV. The first polarisation lies at 25° from c and the last at 44° from a, 88° apart.", "Up to 9 eV, the mean ε₂, smoothed by 0.1 eV, has peaks of 1.0 at 2.3 eV, 1.0 at 3.2 eV and 2.3 at 5.4 eV.", "Light of 589 nm lies above the direct gap, so the index there is the real part of a complex one, which we haven't tested and which can change fast with the wavelength. The mean index doesn't rise from 656 nm to 486, where it is 2.06 and 1.97, so it has no Abbe number.", "Sunlight (AM1.5G) offers 16.3 mA/cm² above the band gap of 1.93 eV, of which a film 500 nm thick on a mirror, with no reflection at its front, absorbs 9.3 by direct transitions. With only the radiative loss of a perfect absorber with that gap, a film's efficiency would be 13.8%. That is as uncertain as the absorption near the edge.", "The shift exceeds the gap that it corrects, so the strength of the absorption near the edge is uncertain. Where that absorption is strong, the index is uncertain too, even at long wavelengths. In a magnet one shift for all transitions is crude, and those within an ion's own shell, which colour many such crystals, are missing. Its magnetic order, with its orbitals, has less symmetry than the given structure, and so adds to any difference between polarisations. Domains, or warmth, would average that part out. With Pb, spin–orbit coupling could lower the edge by anything from almost nothing to about 1.2 eV, and no value from this spectrum is corrected for that. If p, d or f levels of Pb and Os form a band edge, spin–orbit coupling mixes them, which can brighten a weak or forbidden transition, though not one that parity forbids, and can shrink the spread between polarisations.", "The remaining notes are on the crystal's structure and ground state.", "Without a U, the gap in r²SCAN of a compound with moments on an open d shell can be several times too narrow."]}, "run_times": {"this_property": ["Our DFT code, HSE06 single point with band energies (24 atoms, 30 k-points, bands at 8 k-points, spin-polarised): 2.6 min on 16 vCPUs (Intel Xeon).", "Our DFT code, r²SCAN single point with independent-particle optics (24 atoms, 128 k-points, 168 bands, k·p interpolation between the k-points, spin-polarised): 53 s on 16 vCPUs (AMD EPYC).", "Our DFT code, r²SCAN single point with independent-particle optics (24 atoms, 128 k-points, 1 k-point for the optics, 41 empty bands, spin-polarised): 38 s on 16 vCPUs (AMD EPYC).", "Together these used 66 vCPU-minutes."]}}